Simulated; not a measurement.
{"property": "formation energy and charge levels of a defect in a 2D semiconductor or insulator", "host": "monolayer SnS₂ (1T)", "formula": "SnS2", "defect": "an interstitial of Al inside the layer", "symbol": "Al_i", "series": ["Interstitials in monolayer SnS₂, with what is put in changing", "Monolayers with Al as an interstitial, with the host changing"], "method": "Plane-wave PAW DFT in our DFT code, on a free-standing monolayer that repeats only in its plane, with no symmetry and no vibrations. r²SCAN+rVV10 made 97 rough relaxations in a cell of 36 sites at one k-point, from different sites, remade bonds, random moves and net spins, and from the lowest neutral shapes among 120 relaxations in a learned potential. The search had no starts from the learned potential PET-MAD. In 3,051 other cases its starts gave a neutral form over 0.1 eV (4% of a typical gap) below the other first starts' in 1.0%, and such a form of another defect in 2.4%. That test covered only neutral states. r²SCAN+rVV10 relaxed the lowest few at each charge in the main cell of 108 sites at Γ, and HSE06, which has no dispersion here, relaxed the lowest few of those, and each charge's shape at the next. r²SCAN+rVV10 also tried HSE06's lowest. rev-vdW-DF2 relaxed only r²SCAN+rVV10's lowest, or failing that HSE06's. Each of these three functionals has its own lattice, which is held. Forces were brought under 0.025 eV/Å. The charges from −2 to +2 were tried. The screened hybrid is a single point on HSE06's structure. It is r²SCAN with a share of exact exchange that follows the sheet's calculated screening, from 13% at short range to 100% at long range. Spin–orbit coupling is only in the values that name it, which are single points with any moment along the normal. Each listed charge's lowest state in the main cell was tested by our DFT code's search for lower electronic states. A charged cell is corrected to a lone defect by our own form of the dielectric-slab correction (after Komsa and others, Phys. Rev. X 4, 031044), with r²SCAN+rVV10's static polarisabilities and the far atoms' potentials.", "lab_check_and_known_error": "This kind missed its lab check for levels, sites and ionisation energies, and passed it for the type of doping. The levels were measured by tunnelling in Mo and W dichalcogenides on substrates, while these sheets are free, and are themselves uncertain by 0.1 to 0.35 eV. With spin–orbit shifts added, HSE06's one-electron levels missed 21 measured depths by 0.30 eV on average (14% of the gap, against a mark of 10%), mostly by being shallower, and ordered 87% of clearly different pairs rightly. Its charge transition levels missed 12 by 0.29 eV (15%), the screened hybrid's by 0.27 (14%), and both ordered only 55% rightly. HSE06 had the measured type of doping in 24 of 26 cases, and the site, shape or spin in 10 of 14, some of them measured on thicker crystals, and two hosts' ionisation energies missed by 3% on average. Before doubtful measurements were set aside those were 25 of 29, 10 of 15 and, for three hosts, 6%. No formation energy was checked against a measurement. In r²SCAN+rVV10, and mostly in Mo and W dichalcogenides, a cell about twice as large moved formation energies and levels by 0.02 eV on average (under 1% of the mean energy or gap), though a shallow carrier's can move by 0.2. In that functional VASP repeated 49 formation energies to 0.02 eV on average (0.7% of their mean size), and 99 levels to under 0.01 eV (0.3% of the gap). In 59 cases from across this kind, a search with three times the starts found an HSE06 state that was over 0.1 eV lower (4% of a typical gap) at 10 of 195 charges, by up to 0.85 eV, though at none in a Mo or W dichalcogenide.", "definitions": "A defect counts as named while its guests stay near their sites and no other atom leaves its own by most of a bond. Other defects of the same atoms, such as swaps, weren't searched in full. Charge transition levels are thermodynamic, between the lowest shapes and spins found at each charge, and include the weakly screened energy of charging a sheet in vacuum. Of the band gaps, only the screened hybrid's and G₀W₀'s have that energy too, so a level just beyond another method's edge (a negative depth) can be inside a free sheet's gap. The screened hybrid's depths can be a few tenths of an eV too large, as its gap is mostly wider than G₀W₀'s and lacks spin–orbit coupling. A substrate or a dielectric would narrow the gap, and make donors and acceptors shallower. A carrier spreads over the cell if its mean weight on the outer half of the atoms is over 60% of that on all. A charge that is only such a carrier isn't counted, and a method that doesn't hold a charge has no value for its levels. A defect that is positive at mid-gap acts as a donor, and one that is negative as an acceptor, while a neutral one may still be a deep trap. There two charges are given where a level lies within 0.1 eV, and a neutral defect's spread carrier counts as given up. The screening length is 2π times the in-plane polarisability. One-electron levels are Kohn–Sham eigenvalues above that method's valence band, aligned by the far atoms with no charge correction. They're among the ten bands on either side of the last filled one, less those that spread over the cell. Without spin or spin–orbit coupling each holds two electrons. HSE06's solid reservoirs have r²SCAN+rVV10's cells, which are scaled to its own minimum unless they hold layers, chains or molecules. In a limit that is rich in one of the host's elements, the monolayer sets the other's, and no further compound is considered. A method in which the monolayer is unstable against its elements has no such limits. Heights count from the bent sheet, and nearest atoms are in Å from the defect's middle, with z along the normal. Moments are Hirshfeld's. A small v is a vacancy.", "notes": ["In HSE06 and r²SCAN+rVV10 neutral Al_i is metastable, since the same atoms are lower as another defect, which is described at the end. No barrier between them was calculated, and no other neutral value is of that form.", "At the charge -1 the atoms ended as another defect than HSE06's, or didn't settle, in rev-vdW-DF2, so those values are left out.", "At the charge -2, r²SCAN+rVV10 didn't hold a further electron at the defect.", "The charge +3 wasn't tried, and may be stable too.", "In HSE06 the charge +2 is stable over less than 0.15 eV, which is within the method's error.", "In HSE06 the charge -1 is stable over less than 0.15 eV, which is within the method's error."], "host_values": {"lattice_constants_Å": {"HSE06": [3.66], "r²SCAN+rVV10": [3.655], "rev-vdW-DF2": [3.683]}, "bonds_in_HSE06_Å": {"Sn–S": [2.56]}, "band_gap_eV": {"HSE06": 2.52, "screened hybrid": 3.58, "r²SCAN+rVV10": 1.95, "rev-vdW-DF2": 1.48, "r²SCAN+rVV10 with spin–orbit coupling": 1.96, "G₀W₀ from r²SCAN, on HSE06's structure": 3.38}, "valence_band_from_the_vacuum_eV": {"HSE06": -7.44, "screened hybrid": -8.03, "r²SCAN+rVV10": -7.11, "rev-vdW-DF2": -6.95, "r²SCAN+rVV10 with spin–orbit coupling": -7.11}, "static_screening_length_in_r²SCAN+rVV10_Å": 46.2, "carriers_trapped_by_the_perfect_sheet": {"about": "In the same cells and methods, the sheet with no defect was searched for a pair of holes or of electrons that traps itself, from joined atoms and broken bonds, and in HSE06 for a single carrier, from a few distortions. A positive depth means that they are lower trapped than in the band, and a negative one that the state is metastable. No barrier to trapping was calculated, and none of this was checked against a measurement.", "states": [{"carriers": "two holes", "structure_in_HSE06": "Of the host's atoms, these have drawn together: S–S from 3.66 to 2.11 Å. Of the host's atoms, these have drawn apart: S–Sn from 2.56 to 3.73 Å and S–Sn from 2.56 to 3.74 Å. The sheet bends by 0.2 Å across the cell.", "transition": "(+2/0)", "above_the_valence_band_eV": {"HSE06": 0.08, "screened hybrid": 0.51, "r²SCAN+rVV10": -0.37}}]}, "formation_energy_eV_per_formula_unit": {"HSE06": -1.36, "r²SCAN+rVV10": -1.38, "rev-vdW-DF2": -1.11}}, "formation_energy_when_neutral_eV": {"caution": "Some of these results are doubtful; see the notes after them.", "from fcc Al": {"HSE06": 0.17, "r²SCAN+rVV10": 0.04, "rev-vdW-DF2": -0.46}, "notes_on_the_results": {"caution": ["A carrier spreads over the cell, so this value depends on the cell's size. In r²SCAN+rVV10 it moves by +0.18 eV from Γ to the zone's boundary. At the charge 0 the same atoms were 1.4 eV lower as another defect, in HSE06, which isn't counted."]}}, "energy_released_as_the_free_neutral_atom_joins_the_sheet_eV": {"HSE06": 3.25, "r²SCAN+rVV10": 3.7, "rev-vdW-DF2": 3.81}, "charge_with_the_Fermi_level_at_mid_gap": {"HSE06": "+1", "screened hybrid": "+1", "r²SCAN+rVV10": "+1"}, "charges_stable_within_the_gap": {"HSE06": [2, 1, 0, -1], "screened hybrid": [2, 1, 0, -1]}, "charge_transition_levels": [{"transition": "(+2/+1)", "caution": "Some of these results are doubtful; see the notes after them.", "from_the_vacuum_eV": {"HSE06": -7.27, "screened hybrid": -7.31, "r²SCAN+rVV10": -7.29, "rev-vdW-DF2": -7.37, "r²SCAN+rVV10 with spin–orbit coupling": -7.29}, "above_the_valence_band_eV": {"HSE06": 0.17, "screened hybrid": 0.72, "r²SCAN+rVV10": -0.17, "rev-vdW-DF2": -0.43, "r²SCAN+rVV10 with spin–orbit coupling": -0.17}, "below_the_conduction_band_eV": {"HSE06": 2.35, "screened hybrid": 2.87, "r²SCAN+rVV10": 2.13, "rev-vdW-DF2": 1.91, "r²SCAN+rVV10 with spin–orbit coupling": 2.13}, "notes_on_the_results": {"caution": ["In HSE06 the perfect sheet's own level for trapped holes is deeper than this one or within 0.2 eV of it, so in this step the defect holds them little better, if at all. At the charge +1 the same atoms were 1.3 eV lower as another defect, in r²SCAN+rVV10's rough search, though against the neutral state the counted one then gained most of that in the main cell."]}}, {"transition": "(+1/0)", "caution": "Some of these results are doubtful; see the notes after them.", "from_the_vacuum_eV": {"HSE06": -5.38, "screened hybrid": -5.37, "r²SCAN+rVV10": -5.58, "rev-vdW-DF2": -5.87, "r²SCAN+rVV10 with spin–orbit coupling": -5.58}, "above_the_valence_band_eV": {"HSE06": 2.06, "screened hybrid": 2.65, "r²SCAN+rVV10": 1.53, "rev-vdW-DF2": 1.08, "r²SCAN+rVV10 with spin–orbit coupling": 1.53}, "below_the_conduction_band_eV": {"HSE06": 0.46, "screened hybrid": 0.93, "r²SCAN+rVV10": 0.42, "rev-vdW-DF2": 0.41, "r²SCAN+rVV10 with spin–orbit coupling": 0.42}, "notes_on_the_results": {"caution": ["A carrier spreads over the cell, so this is a shallow, band-like level whose depth is mostly set by the cell's size, above all in the screened hybrid. In r²SCAN+rVV10 it moves by +0.17 eV from Γ to the zone's boundary. At the charge +1 the same atoms were 1.3 eV lower as another defect, in r²SCAN+rVV10's rough search, though against the neutral state the counted one then gained most of that in the main cell. At the charge 0 the same atoms were 1.4 eV lower as another defect, in HSE06, which isn't counted."]}}, {"transition": "(0/-1)", "caution": "Some of these results are doubtful; see the notes after them.", "from_the_vacuum_eV": {"HSE06": -4.98, "screened hybrid": -5.03}, "above_the_valence_band_eV": {"HSE06": 2.46, "screened hybrid": 3.0}, "below_the_conduction_band_eV": {"HSE06": 0.06, "screened hybrid": 0.58}, "notes_on_the_results": {"caution": ["A carrier spreads over the cell at one of the two charges, so this value depends on the cell's size. At the charge 0 the same atoms were 1.4 eV lower as another defect, in HSE06, which isn't counted. At the charge -1 the same atoms were 0.7 eV lower as another defect, in r²SCAN+rVV10's rough search, which isn't counted."]}}], "agreement_of_the_methods": "HSE06, r²SCAN+rVV10 and rev-vdW-DF2 disagree on the sign of the formation energy from the elements, and span 0.63 eV, or 137% of the largest. HSE06, screened hybrid and r²SCAN+rVV10 agree on its charge at mid-gap. From the vacuum, the 4 functionals' (+2/+1) levels span 0.10 eV, or 4% of HSE06's gap. From the vacuum, the 4 functionals' (+1/0) levels span 0.50 eV, or 20% of HSE06's gap. From the vacuum, the 2 functionals' (0/-1) levels span 0.05 eV, or 2% of HSE06's gap.", "states": [{"charge": 2, "method": "HSE06", "net_spin_μB": 1, "structure": "One Sn lies 1.23 Å along the normal from a site of Sn, with 3 S at 2.40 Å and 1 Al at 2.74 Å. From it, that site's other neighbours are 3 S at 3.58 Å. One Al lies 1.52 Å along the normal from a site of Sn, with 3 S at 2.21 Å and 1 Sn at 2.74 Å.", "largest_moments_μB": ["Sn 0.28", "Al 0.12", "S 0.09", "S 0.09", "S 0.09", "S 0.06", "S 0.06"], "Bader_charges_e": ["Sn +1.09", "Al +2.23"], "one_electron_levels_in_the_gap_eV": {"HSE06": ["0.45: up, filled, 64% on S, 26% on Sn, 10% on Al", "1.61: down, empty, 56% on S, 32% on Sn, 12% on Al"], "r²SCAN+rVV10 with spin–orbit coupling": ["0.33: filled", "1.05: empty"]}, "charge_correction_eV": 2.5, "nearest_atoms": ["Sn 0.00 0.00 1.28", "Al 0.00 0.00 -1.46", "S 1.92 1.10 -1.54", "S 0.00 -2.21 -1.54", "S -1.91 1.11 -1.55", "S 0.00 2.36 1.74", "S 2.04 -1.18 1.74", "S -2.04 -1.18 1.74", "Sn -1.86 3.24 0.03", "Sn 1.86 3.24 0.04", "Sn -3.74 -0.01 0.03", "Sn 1.88 -3.23 0.04", "Sn 3.74 -0.01 0.04", "Sn -1.88 -3.24 0.03"]}, {"charge": 1, "method": "HSE06", "net_spin_μB": 0, "structure": "One Sn lies 1.13 Å along the normal from a site of Sn, with 3 S at 2.46 Å and 1 Al at 2.53 Å. From it, that site's other neighbours are 3 S at 3.56 Å. One Al lies 1.40 Å along the normal from a site of Sn, with 3 S at 2.26 Å and 1 Sn at 2.53 Å.", "Bader_charges_e": ["Sn +0.74", "Al +2.24"], "one_electron_levels_in_the_gap_eV": {"HSE06": ["0.72: filled, 62% on S, 26% on Sn, 12% on Al"], "r²SCAN+rVV10 with spin–orbit coupling": ["0.62 (×2): filled"]}, "charge_correction_eV": 0.64, "nearest_atoms": ["Sn 0.00 0.00 1.18", "Al 0.00 0.00 -1.35", "S -1.95 1.12 -1.58", "S 1.95 1.12 -1.59", "S 0.00 -2.25 -1.58", "S 0.00 2.39 1.76", "S 2.07 -1.20 1.76", "S -2.07 -1.20 1.76", "Sn -1.84 3.20 0.04", "Sn 1.84 3.20 0.04", "Sn 1.86 -3.19 0.04", "Sn 3.69 -0.01 0.04", "Sn -1.86 -3.19 0.04", "Sn -3.69 -0.01 0.04"], "next_states_found": [{"higher_by_eV": {"HSE06": 1.12}, "net_spin_μB": 0, "structure": "One Sn lies 0.77 Å along the normal and 0.73 Å sideways from a site of Sn, with 3 S at 2.40 (×2) and 2.56 Å and 1 Al at 2.48 Å. From it, that site's other neighbours are 3 S at 3.21 and 3.74 (×2) Å. One Al lies 0.71 Å along the normal and 1.19 Å sideways from a site of Sn, with 3 S at 2.20 (×2) and 2.32 Å and 3 Sn at 2.48 and 3.01 (×2) Å. The sheet bends by 0.2 Å across the cell."}, {"higher_by_eV": {"HSE06": 1.14}, "net_spin_μB": 0, "structure": "One Al lies 1.18 Å from the sheet's middle plane, with 4 S at 2.24 (×2) and 2.44 (×2) Å and 3 Sn at 2.58 and 2.89 (×2) Å. Of the host's atoms, these have drawn apart: S–Sn from 2.56 to 3.03 Å, S–Sn from 2.56 to 3.39 Å and S–Sn from 2.56 to 3.40 Å. The sheet bends by 0.2 Å across the cell."}]}, {"charge": 0, "method": "HSE06", "net_spin_μB": 1, "structure": "One Sn lies 1.13 Å along the normal from a site of Sn, with 3 S at 2.45 Å and 1 Al at 2.53 Å. From it, that site's other neighbours are 3 S at 3.54 and 3.58 (×2) Å. One Al lies 1.40 Å along the normal from a site of Sn, with 3 S at 2.25 Å and 1 Sn at 2.53 Å.", "largest_moments_μB": ["Sn 0.05"], "Bader_charges_e": ["Sn +0.74", "Al +2.24"], "electrons_spread_over_the_cell": 1, "one_electron_levels_in_the_gap_eV": {"HSE06": ["0.74: up, filled, 61% on S, 26% on Sn, 12% on Al", "0.75: down, filled, 61% on S, 26% on Sn, 12% on Al"], "r²SCAN+rVV10 with spin–orbit coupling": ["0.64 (×2): filled"]}, "nearest_atoms": ["Sn 0.00 0.00 1.18", "Al 0.00 0.00 -1.35", "S -0.01 -2.24 -1.61", "S -1.94 1.12 -1.60", "S 1.94 1.12 -1.56", "S 0.01 2.38 1.79", "S 2.06 -1.18 1.79", "S -2.07 -1.20 1.74", "Sn -3.68 0.00 0.02", "Sn -1.85 -3.19 0.02", "Sn 1.83 3.20 0.07", "Sn 3.69 -0.02 0.07", "Sn -1.84 3.21 0.05", "Sn 1.86 -3.20 0.04"], "next_states_found": [{"higher_by_eV": {"HSE06": 0.07}, "net_spin_μB": 1, "structure": "One Sn lies 1.75 Å along the normal from a site of Sn, with 1 Al at 2.63 Å and 3 S at 2.64 Å. From it, that site's other neighbours are 3 S at 3.89 Å. One Al lies 0.88 Å along the normal from a site of Sn, with 3 S at 2.25 Å and 1 Sn at 2.63 Å. The sheet bends by 0.2 Å across the cell."}, {"higher_by_eV": {"HSE06": 1.07}, "net_spin_μB": 1, "structure": "One Al lies 0.77 Å from the sheet's middle plane, in a hollow, with 3 S at 2.19 (×2) and 2.33 Å and 3 Sn at 2.49 and 3.00 (×2) Å. Of the host's atoms, these have drawn apart: S–Sn from 2.56 to 3.18 Å and S–Sn from 2.56 to 3.71 Å (×2). The sheet bends by 0.2 Å across the cell."}]}, {"charge": -1, "method": "HSE06", "net_spin_μB": 0, "structure": "One Sn lies 1.15 Å along the normal and 0.16 Å sideways from a site of Sn, with 3 S at 2.40 and 2.50 (×2) Å and 1 Al at 2.55 Å. From it, that site's other neighbours are 3 S at 3.48, 3.64 and 3.81 Å. One Al lies 1.40 Å along the normal and 0.09 Å sideways from a site of Sn, with 3 S at 2.21 and 2.29 (×2) Å and 1 Sn at 2.55 Å. Of the host's atoms, these have drawn apart: S–Sn from 2.56 to 3.07 Å and S–Sn from 2.56 to 3.18 Å. The sheet bends by 0.2 Å across the cell.", "Bader_charges_e": ["Sn +0.72", "Al +2.24"], "one_electron_levels_in_the_gap_eV": {"HSE06": ["0.17: filled, 93% on S, 7% on Sn", "0.81: filled, 63% on S, 25% on Sn, 12% on Al", "1.59: filled, 67% on S, 32% on Sn"]}, "charge_correction_eV": 0.56, "nearest_atoms": ["Sn 0.07 -0.01 1.20", "Al -0.07 0.01 -1.34", "S -0.40 -2.09 -1.96", "S -1.99 1.23 -1.52", "S 1.89 1.17 -1.53", "S 2.15 -0.69 2.18", "S -2.10 -1.13 1.71", "S -0.05 2.45 1.69", "Sn 1.75 -3.01 0.04", "Sn 1.78 3.26 0.00", "Sn -1.87 3.27 0.05", "Sn -3.71 0.07 0.07", "Sn -1.88 -3.10 -0.13", "Sn 3.65 0.07 0.23"]}], "lowest_neutral_shapes_of_the_search": [{"method": "r²SCAN+rVV10, roughly, in the small cell", "above_the_lowest_eV": 0.0, "net_spin_μB": 1, "structure": "One Sn lies 1.13 Å along the normal and 0.05 Å sideways from a site of Sn, with 3 S at 2.43 and 2.48 (×2) Å and 1 Al at 2.54 Å. From it, that site's other neighbours are 3 S at 3.53, 3.61 and 3.68 Å. One Al lies 1.41 Å along the normal from a site of Sn, with 3 S at 2.23 and 2.26 (×2) Å and 1 Sn at 2.54 Å."}, {"method": "r²SCAN+rVV10, roughly, in the small cell", "above_the_lowest_eV": 0.13, "net_spin_μB": 1, "structure": "One Sn lies 1.70 Å along the normal from a site of Sn, with 1 Al at 2.61 Å and 3 S at 2.62 Å. From it, that site's other neighbours are 3 S at 3.89 Å. One Al lies 0.91 Å along the normal from a site of Sn, with 3 S at 2.25 Å and 1 Sn at 2.61 Å."}, {"method": "r²SCAN+rVV10, roughly, in the small cell", "above_the_lowest_eV": 1.29, "net_spin_μB": 1, "structure": "One Al lies 1.16 Å from the sheet's middle plane, in a hollow, with 4 S at 2.24 (×2), 2.38 and 2.48 Å and 3 Sn at 2.56 and 2.89 (×2) Å. Of the host's atoms, these have drawn apart: S–Sn from 2.57 to 3.39 Å (×2)."}, {"method": "r²SCAN+rVV10, roughly, in the small cell", "above_the_lowest_eV": 1.38, "net_spin_μB": 1, "structure": "One Sn lies 0.88 Å along the normal and 0.71 Å sideways from a site of Sn, with 3 S at 2.37, 2.42 and 2.63 Å, 1 Al at 2.49 Å and 1 Sn at 3.29 Å. From it, that site's other neighbours are 3 S at 3.13, 3.82 and 3.91 Å. One Al lies 0.74 Å along the normal and 1.10 Å sideways from a site of Sn, with 3 S at 2.18, 2.20 and 2.35 Å and 3 Sn at 2.49, 3.01 and 3.05 Å. The sheet bends by 0.2 Å across the cell."}], "the_same_neutral_atoms_as_another_defect": {"lower_by_eV": {"HSE06": 1.43, "r²SCAN+rVV10": 1.28}, "method": "HSE06", "net_spin_μB": 1, "structure": "One Sn lies 1.66 Å beyond the sheet's outer plane of atoms, in line with a site of S on the sheet's far side along the normal, with 3 S at 2.59 (×2) and 2.64 Å. One Al lies on a site of Sn, with 6 S at 2.41 (×2), 2.44, 2.48 (×2) and 2.49 Å."}, "run_times": ["r²SCAN+rVV10 single point in our DFT code (36 atoms): 12 s on 4 vCPUs (AMD EPYC).", "r²SCAN+rVV10 rough relaxations of the search, up to eight in turn, in our DFT code, 18 runs (37 atoms): 41 to 2,251 s each on 4 vCPUs (AMD EPYC 9755, AMD EPYC 9845).", "relaxations with a learned potential, and not DFT (37 atoms): 6 s on one shared H100.", "r²SCAN+rVV10 single point in our DFT code, 5 runs (108 to 109 atoms): 27 to 120 s each on 16 vCPUs (AMD EPYC, AMD EPYC 9755, Intel Xeon Platinum 8259CL).", "r²SCAN+rVV10 relaxation in our DFT code, 12 runs (109 atoms): 108 to 472 s each on 16 vCPUs (AMD EPYC 9755, Intel Xeon 6975P-C).", "HSE06 single point in our DFT code (108 atoms): 14 s on one H100.", "HSE06 relaxation in our DFT code, 15 runs (109 atoms): 14 to 26 s each on one H100.", "r²SCAN+rVV10 search for a lower electronic state in our DFT code, 4 runs (109 atoms): 202 to 286 s each on 16 vCPUs (AMD EPYC 9755).", "HSE06 search for a lower electronic state in our DFT code, 6 runs (109 atoms): 26 to 42 s each on one H100.", "screened hybrid single point in our DFT code (108 atoms): 26 s on one H200.", "screened hybrid single point with a search for a lower electronic state in our DFT code, 4 runs (109 atoms): 33 to 99 s each on one H100.", "rev-vdW-DF2 single point in our DFT code (108 atoms): 23 s on 16 vCPUs (AMD EPYC).", "rev-vdW-DF2 relaxation with a search for a lower electronic state in our DFT code, 4 runs (109 atoms): 139 to 254 s each on 16 vCPUs (AMD EPYC 9755, Intel Xeon 6975P-C).", "r²SCAN+rVV10 spin–orbit single point in our DFT code (108 atoms): 13 s on one H200.", "r²SCAN+rVV10 spin–orbit single point with a search for a lower electronic state in our DFT code, 3 runs (109 atoms): 12 to 25 s each on one H100."]}